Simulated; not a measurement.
{"formula": "KCrO2", "space_group": "R-3m", "property": "magnetic ground state among collinear orders", "method": {"name": "r²SCAN+U (U = 1 eV on Cr)", "program": "dft", "known_error": "On oxides and halides with a U in our tests, it told rightly whether a magnet has a net moment or is an antiferromagnet in 158 of 184, missed measured ordered moments by 0.3 μB on average, and gave an order to 10 of 11 that really have none. Its competing phases and elements may have used one too. Put on one zero, their energies agreed within 0.13 meV per atom in nine of ten, but about one magnetic run in fifty ended in another state."}, "notes": ["The moments are spins alone, and a site's is that within a sphere whose radius is about 0.4 of its atom's shortest bond.", "In our tests on oxides, the gap in r²SCAN with a U missed measured ones by 0.5 eV on average, and was about as often too wide as too narrow."], "caution": "Some of these results are doubtful; see the notes after them.", "structure": {"cell": {"a": 3.055, "c": 17.85}, "sites": [["K", "3a", 0, 0, 0], ["Cr", "3b", 0, 0, 0.5], ["O", "6c", 0, 0, 0.2236]], "relaxed_in": "r²SCAN+U (U = 1 eV on Cr)", "starting_structure": "a measured one from the Crystallography Open Database"}, "values": {"magnetic_order": "antiferromagnetic", "kind_of_order_is_decided_in_this_method": true, "net_moment_μB_per_formula_unit": 0.0, "site_moments_μB": {"Cr": [2.49, -2.49]}, "list_of_orders": [{"order": "the ground state's order (spins opposed in 1/3 of the Cr–Cr pairs at 3.06 Å, 2/3 at 5.30 Å and 1/6 at 6.20 Å)", "energy_meV_per_magnetic_atom": -0.8}, {"order": "spins opposed in none of the Cr–Cr pairs at 3.06 Å, none at 5.30 Å and all at 6.20 Å", "energy_meV_per_magnetic_atom": -0.2}, {"order": "spins opposed in 2/3 of the Cr–Cr pairs at 3.06 Å, 1/3 at 5.30 Å and 1/3 at 6.20 Å", "energy_meV_per_magnetic_atom": -0.1}, {"order": "spins opposed in 2/3 of the Cr–Cr pairs at 3.06 Å, 1/3 at 5.30 Å and 2/3 at 6.20 Å", "energy_meV_per_magnetic_atom": -0.1}, {"order": "parallel spins", "energy_meV_per_magnetic_atom": 0}]}, "ground_state": {"method": "r²SCAN+U", "program": "dft", "energy_above_hull_meV_per_atom": 0}, "notes_on_the_results": {"notes": ["By their coarse meshes of k-points, the list's energies can be several meV off.", "The lowest calculated mixture of competing phases rests on the fitted energy of Cr, with which that metal's compounds are usually off by 0.1 eV for each of its atoms, and seldom by over 0.3. Alloys and other metal-rich compounds of Cr are left out in r²SCAN+U, and one of them might lower the mixture.", "Spins are opposed in 1/3 of the Cr–Cr pairs at 3.06 Å. The spins form (101) layers 2.6 Å apart, two up and two down.", "This is the lowest state found from eight collinear starts. The list's distances and energies, per Cr, are from rougher runs with fewer k-points, on the structure relaxed from parallel spins. With the two compared states relaxed and with the full k-points, this state lies 2.3 meV per Cr below parallel spins. The list leaves out further states, from +1.6 up."]}}